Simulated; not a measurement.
{"series": "Fluorite oxides with 2 Al on cation sites and 2 H on anion sites, in a cell of 32 formula units, stress-free", "what_changes": "the host", "about": "These values are gathered from the members' own records, and the series may have further members that aren't given here. A pair of members is compared in the methods that have both. The methods disagree on it if two put it in opposite orders, each by more than any stated margin, and it's otherwise too close to tell if one is within that margin. Signs are counted likewise. A percentage is null where the mean size is within the margin. Agreement between methods doesn't show that they're right.", "quantities": [{"quantity": "the monoclinic (P2₁/c) phase's energy over the polar phase's, in meV per formula unit", "methods_and_checks": ["DFT, from structures that the learned potential PET-MAD proposed. Each semilocal functional has its own relaxations, and any other method is a single point on those of r²SCAN+rVV10. The nearest checks against measurements follow, for r²SCAN+rVV10. The tetragonal phase's energy over the monoclinic's at 0 K, against the heats of that change in hot HfO2 and ZrO2: 28% too high on 2 values (mark 30%); the change is 98% off. This missed our marks. Whether the dopants with which one lab found a high remanent polarisation (Y, La, Sr, Ba, Nd, Sm and Er) favour polar over monoclinic HfO2, at 6.25%, more than those with a low one (Al, Ga, In, Mg, Co and Ni): 42 of 42 pairs go the right way. This met our marks. The order within either group wasn't tested. Which way HfO2's phases move with more Y, Sr, Ba, Mg or Ce, against experiment: 5 of 6 go the right way. This met our marks. The wrong one is Mg's."], "members": [{"member": "Hf0.5Zr0.5O2", "r²SCAN+rVV10": -29.4, "r²SCAN": -45.3, "PBEsol": -47.5, "LDA": -36.6, "HSE06": -58.0}, {"member": "HfO2", "r²SCAN+rVV10": -31.5, "r²SCAN": -49.0, "PBEsol": -48.6, "LDA": -38.4, "HSE06": -60.3}, {"member": "ZrO2", "r²SCAN+rVV10": -20.6, "r²SCAN": -37.1, "PBEsol": -39.8, "LDA": -28.0, "HSE06": -52.8}], "agreement": {"margin": 2.0, "all methods": {"on_each_member's_sign": {"agree": 3, "disagree": 0}, "on_each_pair's_order": {"agree": 2, "disagree": 0, "too_close_to_tell": 1}}, "r²SCAN against r²SCAN+rVV10": {"on_each_member's_sign": {"agree": 3, "disagree": 0}, "on_each_pair's_order": {"agree": 3, "disagree": 0}, "mean_difference": -16.6, "mean_absolute_difference_as_percent_of_the_mean_size": 61.2, "mean_absolute_difference_in_changes_between_members_as_percent_of_their_mean_size": 14.7}, "PBEsol against r²SCAN+rVV10": {"on_each_member's_sign": {"agree": 3, "disagree": 0}, "on_each_pair's_order": {"agree": 2, "disagree": 0, "too_close_to_tell": 1}, "mean_difference": -18.1, "mean_absolute_difference_as_percent_of_the_mean_size": 66.7, "mean_absolute_difference_in_changes_between_members_as_percent_of_their_mean_size": 19.3}, "LDA against r²SCAN+rVV10": {"on_each_member's_sign": {"agree": 3, "disagree": 0}, "on_each_pair's_order": {"agree": 2, "disagree": 0, "too_close_to_tell": 1}, "mean_difference": -7.17, "mean_absolute_difference_as_percent_of_the_mean_size": 26.4, "mean_absolute_difference_in_changes_between_members_as_percent_of_their_mean_size": 4.6}, "HSE06 against r²SCAN+rVV10": {"on_each_member's_sign": {"agree": 3, "disagree": 0}, "on_each_pair's_order": {"agree": 3, "disagree": 0}, "mean_difference": -29.9, "mean_absolute_difference_as_percent_of_the_mean_size": 109.9, "mean_absolute_difference_in_changes_between_members_as_percent_of_their_mean_size": 33.0}}}, {"quantity": "the tetragonal (P4₂/nmc) phase's energy over the polar phase's, in meV per formula unit", "methods_and_checks": ["DFT, from structures that the learned potential PET-MAD proposed. Each semilocal functional has its own relaxations, and any other method is a single point on those of r²SCAN+rVV10. The nearest checks against measurements follow, for r²SCAN+rVV10. The tetragonal phase's energy over the monoclinic's at 0 K, against the heats of that change in hot HfO2 and ZrO2: 28% too high on 2 values (mark 30%); the change is 98% off. This missed our marks. Whether the dopants with which one lab found a high remanent polarisation (Y, La, Sr, Ba, Nd, Sm and Er) favour polar over monoclinic HfO2, at 6.25%, more than those with a low one (Al, Ga, In, Mg, Co and Ni): 42 of 42 pairs go the right way. This met our marks. The order within either group wasn't tested. Which way HfO2's phases move with more Y, Sr, Ba, Mg or Ce, against experiment: 5 of 6 go the right way. This met our marks. The wrong one is Mg's."], "members": [{"member": "Hf0.5Zr0.5O2", "note": "Its own record lists a doubt. The cell that is listed as tetragonal is so only on average. It has distorted with the cell's own period, and only 60% of the Hf and Zr that could have eight bonds keep them. An undistorted tetragonal phase would lie higher.", "r²SCAN+rVV10": 14.0, "r²SCAN": 12.4, "PBEsol": 11.8, "LDA": 6.9, "HSE06": 11.8}, {"member": "HfO2", "note": "Its own record lists a doubt. Of the Hf and Zr that could have eight bonds in the tetragonal cell, fewer keep them in r²SCAN (47%) than in r²SCAN+rVV10 (77%). So that cell has distorted there, and part of the difference between the functionals is one of structure.", "r²SCAN+rVV10": 45.5, "PBEsol": 42.6, "LDA": 37.4, "HSE06": 39.1}, {"member": "ZrO2", "r²SCAN+rVV10": -1.1, "r²SCAN": 0.3, "PBEsol": 0.5, "LDA": -13.2, "HSE06": 0.9}]}, {"quantity": "the polar phase's gap, in eV", "methods_and_checks": ["DFT, from structures that the learned potential PET-MAD proposed. Each semilocal functional has its own relaxations, and any other method is a single point on those of r²SCAN+rVV10. The gap counts a defect's level. The nearest checks against measurements follow. The HSE06 gap, against a film of Hf0.5Zr0.5O2: 6% too high on 1 value (mark 10%). This met our marks."], "members": [{"member": "Hf0.5Zr0.5O2", "r²SCAN+rVV10": 4.49, "r²SCAN": 4.5, "PBEsol": 3.91, "LDA": 3.86, "HSE06": 5.52}, {"member": "HfO2", "r²SCAN+rVV10": 4.69, "r²SCAN": 4.69, "PBEsol": 4.13, "LDA": 4.13, "HSE06": 5.83}, {"member": "ZrO2", "r²SCAN+rVV10": 4.17, "r²SCAN": 4.18, "PBEsol": 3.67, "LDA": 3.69, "HSE06": 5.27}], "agreement": {"margin": 0.03, "all methods": {"on_each_member's_sign": {"agree": 3, "disagree": 0}, "on_each_pair's_order": {"agree": 3, "disagree": 0}}, "r²SCAN against r²SCAN+rVV10": {"on_each_member's_sign": {"agree": 3, "disagree": 0}, "on_each_pair's_order": {"agree": 3, "disagree": 0}, "mean_difference": 0.00667, "mean_absolute_difference_as_percent_of_the_mean_size": 0.1, "mean_absolute_difference_in_changes_between_members_as_percent_of_their_mean_size": 1.9}, "PBEsol against r²SCAN+rVV10": {"on_each_member's_sign": {"agree": 3, "disagree": 0}, "on_each_pair's_order": {"agree": 3, "disagree": 0}, "mean_difference": -0.547, "mean_absolute_difference_as_percent_of_the_mean_size": 12.3, "mean_absolute_difference_in_changes_between_members_as_percent_of_their_mean_size": 15.4}, "LDA against r²SCAN+rVV10": {"on_each_member's_sign": {"agree": 3, "disagree": 0}, "on_each_pair's_order": {"agree": 3, "disagree": 0}, "mean_difference": -0.557, "mean_absolute_difference_as_percent_of_the_mean_size": 12.5, "mean_absolute_difference_in_changes_between_members_as_percent_of_their_mean_size": 28.8}, "HSE06 against r²SCAN+rVV10": {"on_each_member's_sign": {"agree": 3, "disagree": 0}, "on_each_pair's_order": {"agree": 3, "disagree": 0}, "mean_difference": 1.09, "mean_absolute_difference_as_percent_of_the_mean_size": 24.5, "mean_absolute_difference_in_changes_between_members_as_percent_of_their_mean_size": 21.2}}}, {"quantity": "the barrier to uniform reversal by the tetragonal structure, in meV per formula unit", "methods_and_checks": ["DFT, from structures that the learned potential PET-MAD proposed. Each semilocal functional has its own relaxations, and any other method is a single point on those of r²SCAN+rVV10. A barrier is its top over the starting state, so it leaves out the larger climb from any lower structure on the way. Barriers have no measured values. The nearest checks against measurements follow, for r²SCAN+rVV10. The steepest slope of a uniform reversal's energy against its polarisation, on the route where it's least, against the coercive fields along c of (111) HfO2 films with Ce, Y or Zr: 7.7 times as large on 5 values (mark 50%). This missed our marks. Films switch by nuclei and moving walls."], "members": [{"member": "Hf0.5Zr0.5O2", "r²SCAN+rVV10": 52.8, "r²SCAN": 51.3, "PBEsol": 49.9, "LDA": 51.8, "HSE06": 47.5}, {"member": "HfO2", "r²SCAN+rVV10": 72.9, "r²SCAN": 67.7, "PBEsol": 69.3, "LDA": 72.4, "HSE06": 63.3}, {"member": "ZrO2", "r²SCAN+rVV10": 45.5, "r²SCAN": 42.0, "PBEsol": 44.5, "LDA": 45.1, "HSE06": 40.2}], "agreement": {"margin": 2.0, "all methods": {"on_each_member's_sign": {"agree": 3, "disagree": 0}, "on_each_pair's_order": {"agree": 3, "disagree": 0}}, "r²SCAN against r²SCAN+rVV10": {"on_each_member's_sign": {"agree": 3, "disagree": 0}, "on_each_pair's_order": {"agree": 3, "disagree": 0}, "mean_difference": -3.4, "mean_absolute_difference_as_percent_of_the_mean_size": 6.0, "mean_absolute_difference_in_changes_between_members_as_percent_of_their_mean_size": 13.5}, "PBEsol against r²SCAN+rVV10": {"on_each_member's_sign": {"agree": 3, "disagree": 0}, "on_each_pair's_order": {"agree": 3, "disagree": 0}, "mean_difference": -2.5, "mean_absolute_difference_as_percent_of_the_mean_size": 4.4, "mean_absolute_difference_in_changes_between_members_as_percent_of_their_mean_size": 9.5}, "LDA against r²SCAN+rVV10": {"on_each_member's_sign": {"agree": 3, "disagree": 0}, "on_each_pair's_order": {"agree": 3, "disagree": 0}, "mean_difference": -0.633, "mean_absolute_difference_as_percent_of_the_mean_size": 1.1, "mean_absolute_difference_in_changes_between_members_as_percent_of_their_mean_size": 2.2}, "HSE06 against r²SCAN+rVV10": {"on_each_member's_sign": {"agree": 3, "disagree": 0}, "on_each_pair's_order": {"agree": 3, "disagree": 0}, "mean_difference": -6.73, "mean_absolute_difference_as_percent_of_the_mean_size": 11.8, "mean_absolute_difference_in_changes_between_members_as_percent_of_their_mean_size": 15.7}}}, {"quantity": "the barrier to uniform reversal across the cation planes, in meV per formula unit", "methods_and_checks": ["DFT, from structures that the learned potential PET-MAD proposed. Each semilocal functional has its own relaxations, and any other method is a single point on those of r²SCAN+rVV10. A barrier is its top over the starting state, so it leaves out the larger climb from any lower structure on the way. Barriers have no measured values. The nearest checks against measurements follow, for r²SCAN+rVV10. The steepest slope of a uniform reversal's energy against its polarisation, on the route where it's least, against the coercive fields along c of (111) HfO2 films with Ce, Y or Zr: 7.7 times as large on 5 values (mark 50%). This missed our marks. Films switch by nuclei and moving walls."], "members": [{"member": "Hf0.5Zr0.5O2", "r²SCAN+rVV10": 159.7, "r²SCAN": 174.8, "PBEsol": 155.5, "LDA": 149.0, "HSE06": 189.9}, {"member": "HfO2", "r²SCAN+rVV10": 169.6, "r²SCAN": 184.5, "PBEsol": 165.7, "LDA": 157.6, "HSE06": 198.1}, {"member": "ZrO2", "r²SCAN+rVV10": 135.3, "r²SCAN": 149.4, "PBEsol": 133.9, "LDA": 125.4, "HSE06": 167.0}], "agreement": {"margin": 2.0, "all methods": {"on_each_member's_sign": {"agree": 3, "disagree": 0}, "on_each_pair's_order": {"agree": 3, "disagree": 0}}, "r²SCAN against r²SCAN+rVV10": {"on_each_member's_sign": {"agree": 3, "disagree": 0}, "on_each_pair's_order": {"agree": 3, "disagree": 0}, "mean_difference": 14.7, "mean_absolute_difference_as_percent_of_the_mean_size": 9.5, "mean_absolute_difference_in_changes_between_members_as_percent_of_their_mean_size": 2.9}, "PBEsol against r²SCAN+rVV10": {"on_each_member's_sign": {"agree": 3, "disagree": 0}, "on_each_pair's_order": {"agree": 3, "disagree": 0}, "mean_difference": -3.17, "mean_absolute_difference_as_percent_of_the_mean_size": 2.0, "mean_absolute_difference_in_changes_between_members_as_percent_of_their_mean_size": 8.2}, "LDA against r²SCAN+rVV10": {"on_each_member's_sign": {"agree": 3, "disagree": 0}, "on_each_pair's_order": {"agree": 3, "disagree": 0}, "mean_difference": -10.9, "mean_absolute_difference_as_percent_of_the_mean_size": 7.0, "mean_absolute_difference_in_changes_between_members_as_percent_of_their_mean_size": 6.1}, "HSE06 against r²SCAN+rVV10": {"on_each_member's_sign": {"agree": 3, "disagree": 0}, "on_each_pair's_order": {"agree": 3, "disagree": 0}, "mean_difference": 30.1, "mean_absolute_difference_as_percent_of_the_mean_size": 19.5, "mean_absolute_difference_in_changes_between_members_as_percent_of_their_mean_size": 9.3}}}, {"quantity": "the barrier on the lowest free path found, in meV per formula unit", "methods_and_checks": ["DFT, from structures that the learned potential PET-MAD proposed. Each semilocal functional has its own relaxations, and any other method is a single point on those of r²SCAN+rVV10. A barrier is its top over the starting state, so it leaves out the larger climb from any lower structure on the way. On a free path the rows of atoms needn't reverse in step, so its barrier depends on the cell's size. The main method is r²SCAN+rVV10. The other methods have only the saddle that is highest in the main one. Barriers have no measured values. The nearest checks against measurements follow, for r²SCAN+rVV10. The steepest slope of a uniform reversal's energy against its polarisation, on the route where it's least, against the coercive fields along c of (111) HfO2 films with Ce, Y or Zr: 7.7 times as large on 5 values (mark 50%). This missed our marks. Films switch by nuclei and moving walls."], "members": [{"member": "Hf0.5Zr0.5O2", "r²SCAN+rVV10": 42.3, "r²SCAN": 40.8, "PBEsol": 40.1, "LDA": 39.0, "HSE06": 39.4}, {"member": "HfO2", "r²SCAN+rVV10": 63.5, "r²SCAN": 58.8, "PBEsol": 58.8, "LDA": 60.6, "HSE06": 54.6}, {"member": "ZrO2", "r²SCAN+rVV10": 36.5, "r²SCAN": 33.2, "PBEsol": 35.2, "LDA": 36.0, "HSE06": 31.2}], "agreement": {"margin": 2.0, "all methods": {"on_each_member's_sign": {"agree": 3, "disagree": 0}, "on_each_pair's_order": {"agree": 3, "disagree": 0}}, "r²SCAN against r²SCAN+rVV10": {"on_each_member's_sign": {"agree": 3, "disagree": 0}, "on_each_pair's_order": {"agree": 3, "disagree": 0}, "mean_difference": -3.17, "mean_absolute_difference_as_percent_of_the_mean_size": 6.7, "mean_absolute_difference_in_changes_between_members_as_percent_of_their_mean_size": 11.9}, "PBEsol against r²SCAN+rVV10": {"on_each_member's_sign": {"agree": 3, "disagree": 0}, "on_each_pair's_order": {"agree": 3, "disagree": 0}, "mean_difference": -2.73, "mean_absolute_difference_as_percent_of_the_mean_size": 5.8, "mean_absolute_difference_in_changes_between_members_as_percent_of_their_mean_size": 12.6}, "LDA against r²SCAN+rVV10": {"on_each_member's_sign": {"agree": 3, "disagree": 0}, "on_each_pair's_order": {"agree": 3, "disagree": 0}, "mean_difference": -2.23, "mean_absolute_difference_as_percent_of_the_mean_size": 4.7, "mean_absolute_difference_in_changes_between_members_as_percent_of_their_mean_size": 10.4}, "HSE06 against r²SCAN+rVV10": {"on_each_member's_sign": {"agree": 3, "disagree": 0}, "on_each_pair's_order": {"agree": 3, "disagree": 0}, "mean_difference": -5.7, "mean_absolute_difference_as_percent_of_the_mean_size": 12.0, "mean_absolute_difference_in_changes_between_members_as_percent_of_their_mean_size": 22.2}}}, {"quantity": "the polarisation that reverses by the tetragonal structure, in μC/cm²", "methods_and_checks": ["DFT, from structures that the learned potential PET-MAD proposed. Each semilocal functional has its own relaxations, and any other method is a single point on those of r²SCAN+rVV10. The nearest checks against measurements follow, for r²SCAN+rVV10. The polarisation by the tetragonal route, against spontaneous ones inferred from Y-doped HfO2 films: 12% off on 3 values (mark 20%). This met our marks. That polarisation, against √3 times the remanent one of (111) HfO2 films with Ce, Y or Zr: 2.1 times as large on 5 values (mark 20%); the changes are 46% off; 2 of 2 go the right way. This missed our marks. A remanent value counts only the part of a film that is polar and switches."], "members": [{"member": "Hf0.5Zr0.5O2", "r²SCAN+rVV10": 45.8, "r²SCAN": 43.6, "PBEsol": 46.8, "LDA": 49.6}, {"member": "HfO2", "r²SCAN+rVV10": 49.4, "r²SCAN": 47.1, "PBEsol": 50.1, "LDA": 53.1}, {"member": "ZrO2", "r²SCAN+rVV10": 48.0, "r²SCAN": 45.8, "PBEsol": 49.3, "LDA": 51.9}], "agreement": {"margin": 0.3, "all methods": {"on_each_member's_sign": {"agree": 3, "disagree": 0}, "on_each_pair's_order": {"agree": 3, "disagree": 0}}, "r²SCAN against r²SCAN+rVV10": {"on_each_member's_sign": {"agree": 3, "disagree": 0}, "on_each_pair's_order": {"agree": 3, "disagree": 0}, "mean_difference": -2.23, "mean_absolute_difference_as_percent_of_the_mean_size": 4.7, "mean_absolute_difference_in_changes_between_members_as_percent_of_their_mean_size": 2.8}, "PBEsol against r²SCAN+rVV10": {"on_each_member's_sign": {"agree": 3, "disagree": 0}, "on_each_pair's_order": {"agree": 3, "disagree": 0}, "mean_difference": 1.0, "mean_absolute_difference_as_percent_of_the_mean_size": 2.1, "mean_absolute_difference_in_changes_between_members_as_percent_of_their_mean_size": 16.7}, "LDA against r²SCAN+rVV10": {"on_each_member's_sign": {"agree": 3, "disagree": 0}, "on_each_pair's_order": {"agree": 3, "disagree": 0}, "mean_difference": 3.8, "mean_absolute_difference_as_percent_of_the_mean_size": 8.0, "mean_absolute_difference_in_changes_between_members_as_percent_of_their_mean_size": 5.6}}}, {"quantity": "the polarisation that reverses across the cation planes, in μC/cm²", "methods_and_checks": ["DFT, from structures that the learned potential PET-MAD proposed. Each semilocal functional has its own relaxations, and any other method is a single point on those of r²SCAN+rVV10. The nearest checks against measurements follow, for r²SCAN+rVV10. The polarisation by the tetragonal route, against spontaneous ones inferred from Y-doped HfO2 films: 12% off on 3 values (mark 20%). This met our marks. That polarisation, against √3 times the remanent one of (111) HfO2 films with Ce, Y or Zr: 2.1 times as large on 5 values (mark 20%); the changes are 46% off; 2 of 2 go the right way. This missed our marks. A remanent value counts only the part of a film that is polar and switches."], "members": [{"member": "Hf0.5Zr0.5O2", "r²SCAN+rVV10": 73.7, "r²SCAN": 75.3, "PBEsol": 72.8, "LDA": 72.2}, {"member": "HfO2", "r²SCAN+rVV10": 73.9, "r²SCAN": 76.0, "PBEsol": 73.3, "LDA": 72.2}, {"member": "ZrO2", "r²SCAN+rVV10": 73.4, "r²SCAN": 75.5, "PBEsol": 72.7, "LDA": 71.7}], "agreement": {"margin": 0.3, "all methods": {"on_each_member's_sign": {"agree": 3, "disagree": 0}, "on_each_pair's_order": {"agree": 1, "disagree": 0, "too_close_to_tell": 2}}, "r²SCAN against r²SCAN+rVV10": {"on_each_member's_sign": {"agree": 3, "disagree": 0}, "on_each_pair's_order": {"agree": 1, "disagree": 0, "too_close_to_tell": 2}, "mean_difference": 1.93, "mean_absolute_difference_as_percent_of_the_mean_size": 2.6, "mean_absolute_difference_in_changes_between_members_as_percent_of_their_mean_size": 100.0}, "PBEsol against r²SCAN+rVV10": {"on_each_member's_sign": {"agree": 3, "disagree": 0}, "on_each_pair's_order": {"agree": 1, "disagree": 0, "too_close_to_tell": 2}, "mean_difference": -0.733, "mean_absolute_difference_as_percent_of_the_mean_size": 1.0, "mean_absolute_difference_in_changes_between_members_as_percent_of_their_mean_size": 60.0}, "LDA against r²SCAN+rVV10": {"on_each_member's_sign": {"agree": 3, "disagree": 0}, "on_each_pair's_order": {"agree": 1, "disagree": 0, "too_close_to_tell": 2}, "mean_difference": -1.63, "mean_absolute_difference_as_percent_of_the_mean_size": 2.2, "mean_absolute_difference_in_changes_between_members_as_percent_of_their_mean_size": 40.0}}}]}